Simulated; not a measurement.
{"formula": "SrMn2(P2O7)2", "space_group": "P-1", "property": "band gap and magnetic moments under pressure", "method": {"name": "r²SCAN+U (U = 1.7 eV on Mn), from cells of slightly less and more volume with the shape and atoms relaxed, at 0 K", "program": "dft", "known_error": "In our tests of r²SCAN on nine mostly stiff crystals without moments, the gap's dE/d ln V was on average 1.0 eV from the measured one and its dE/dP 7 meV per GPa, though a soft crystal's error per GPa can be many times that, and those tests say nothing of a magnet's slopes."}, "notes": ["The remaining notes are on the crystal's structure and ground state.", "In our tests on oxides, the gap in r²SCAN with a U missed measured ones by 0.5 eV on average, and was about as often too wide as too narrow.", "r²SCAN+U can choose the wrong magnetic order, or give one to a crystal that really has none."], "caution": "Some of these results are doubtful; see the notes after them.", "values": {"gap_slope_with_pressure_meV_per_GPa": null, "gap_slope_with_log_volume_eV": null, "least_direct_gap_slope_with_log_volume_eV": null, "log_moment_slope_with_log_volume": 0.07, "hydrostatic_bulk_modulus_GPa": 67.7}, "structure": {"cell": {"a": 4.778, "b": 7.193, "c": 7.953, "alpha": 87.02, "beta": 85.25, "gamma": 71.02}, "sites": [["Sr", "1a", 0, 0, 0], ["Mn", "1b", 0, 0, 0.5], ["Mn", "1e", 0.5, 0.5, 0], ["P", "2i", 0.0284, 0.3776, 0.2411], ["P", "2i", 0.3933, 0.2249, 0.7043], ["O", "2i", 0.0975, 0.1877, 0.342], ["O", "2i", 0.1164, 0.6459, 0.9194], ["O", "2i", 0.1874, 0.1026, 0.7122], ["O", "2i", 0.2007, 0.4503, 0.6556], ["O", "2i", 0.3114, 0.4281, 0.1991], ["O", "2i", 0.3731, 0.8162, 0.4424], ["O", "2i", 0.4883, 0.7757, 0.1228]], "relaxed_in": "r²SCAN+U (U = 1.7 eV on Mn)", "starting_structure": "a guess, made by putting other elements into another crystal's structure, and relaxing or resizing it with learned potentials"}, "ground_state": {"method": "r²SCAN+U", "program": "dft", "energy_above_hull_meV_per_atom": 0, "band_gap_eV": 1.61, "magnetic_order": "antiferromagnetic"}, "notes_on_the_results": {"notes": ["With 2% less and more volume (steps of 0.02 in ln V), and the shape and atoms relaxed, in the same magnetic order, the pressure changes by +1.40 and −1.30 GPa, which is a bulk modulus of 67.7 GPa. Each 1% of volume changes a by 0.29%, b by 0.08% and c by 0.55%, and the angles too.", "The r²SCAN+U gap changes by +8 meV when squeezed and by −18 meV when stretched. Those make no single slope. The squeezed side alone gives a dE/d ln V of −0.40 eV and the stretched side −0.89, and neither counts as a result.", "The least direct gap changes by +9 meV when squeezed and by −20 meV when stretched. Those make no single slope. The squeezed side alone gives a dE/d ln V of −0.47 eV and the stretched side −1.00, and neither counts as a result.", "The integral of the spin density's size, which is 0.40 μB per atom, changes by −0.14% when squeezed and by +0.15% when stretched, so d ln m/d ln V is 0.07."]}, "run_times": {"this_property": ["r²SCAN+U relaxation in a fixed cell, 11 runs (42 atoms, 84 k-points, spin-polarised): from 99 s (3 steps) to 4.6 min (6 steps) on 16 vCPUs (AMD EPYC), summing to 35 min.", "r²SCAN+U single point with band energies, 3 runs (42 atoms, 84 k-points, bands at 42 k-points, spin-polarised): 63 to 70 s each on 16 vCPUs (AMD EPYC), summing to 3.3 min.", "Together these used 10 vCPU-hours."]}}